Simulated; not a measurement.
{"formula": "SrCa2LaAg4", "space_group": "R-3m", "property": "relaxed structure and formation energy", "method": {"name": "r²SCAN", "program": "dft", "known_error": "On alloys and other crystals with few anions or none in our tests, it missed measured formation enthalpies by 0.05 eV per atom and volumes by 1.5% on average. Its competing phases and elements may have used any of our builds. Put on one zero, their energies agreed within 0.13 meV per atom in nine of ten, but about one magnetic run in fifty ended in another state."}, "notes": ["A learned potential took the relaxation's first steps, and DFT finished it. No distortion of lower symmetry was looked for, except any that an order of spins or orbitals brings, so the crystal may be unstable against one.", "The hull is built from a list of measured and predicted phases of these elements, in the same method. Most of those were relaxed by a learned potential and then loosely by DFT, which in a few left the potential's cell as it was.", "In our tests the cohesive energies of 22 transition metals missed by 0.4 eV per atom on average, and a compound carries its elements' errors in proportion.", "The states at the Fermi level are averaged over about 0.1 eV.", "A label such as Ag1 counts that element's sites, in the structure's order.", "Our list of phases has no other structure of this formula, so none was compared."], "values": {"formation_energy_eV_per_atom": -0.272, "energy_above_hull_meV_per_atom": 28, "cohesive_energy_eV_per_atom": 2.94, "band_gap_eV": 0.0, "states_at_fermi_level_per_eV_per_atom": 0.65, "unenhanced_sommerfeld_coefficient_mJ_per_K2_per_mol_of_atoms": 1.53, "density_g_per_cm3": 5.71, "volume_Å3_per_atom": 26.86, "magnetic_order": "none", "dimensions_of_bonding": 3, "is_polar": false, "nearest_neighbours_Å": {"La–Ag": 3.19, "Ca–Ag": 3.21, "Sr–Ag": 3.29}, "neighbours": {"Sr": "8 Ag (6 at 3.29 and 2 at 3.36 Å) and 6 Ca at 3.77 Å", "Ca": "8 Ag at 3.21 to 3.36 Å, 3 Sr at 3.77 Å and 3 La at 3.78 Å", "La": "8 Ag (2 at 3.19 and 6 at 3.24 Å) and 6 Ca at 3.78 Å", "Ag1": "4 Ca (1 at 3.21 and 3 at 3.29 Å), 3 La at 3.24 Å, 1 Sr at 3.36 Å and 6 Ag (3 at 3.68 and 3 at 3.77 Å)", "Ag2": "1 La at 3.19 Å, 4 Ca (3 at 3.23 and 1 at 3.36 Å), 3 Sr at 3.29 Å and 6 Ag (3 at 3.77 and 3 at 3.87 Å)"}, "lowest_mixture_of_other_formulas": [{"formula": "CaLaAg2", "space_group": "Fm-3m", "share_of_atoms": 0.5, "formation_energy_eV_per_atom": -0.302, "structure_is_from": "the Materials Project"}, {"formula": "CaAg", "space_group": "Cmcm", "share_of_atoms": 0.25, "formation_energy_eV_per_atom": -0.306, "structure_is_from": "the Materials Project"}, {"formula": "SrAg", "space_group": "Pnma", "share_of_atoms": 0.25, "formation_energy_eV_per_atom": -0.289, "structure_is_from": "the Materials Project"}], "energy_above_that_mixture_meV_per_atom": 28}, "structure": {"cell": {"a": 5.326, "c": 26.234}, "sites": [["Sr", "3a", 0, 0, 0], ["Ca", "6c", 0, 0, 0.2502], ["La", "3b", 0, 0, 0.5], ["Ag", "6c", 0, 0, 0.128], ["Ag", "6c", 0, 0, 0.3783]], "relaxed_in": "r²SCAN", "before_relaxation": {"source": "a calculated one from the Alexandria database", "space_group": "R-3m", "cell": {"a": 5.369, "c": 26.315}, "sites": [["Sr", "3a", 0, 0, 0], ["Ca", "6c", 0, 0, 0.2502], ["La", "3b", 0, 0, 0.5], ["Ag", "6c", 0, 0, 0.128], ["Ag", "6c", 0, 0, 0.3781]]}}, "notes_on_the_results": {"notes": ["The formation energy is relative to fcc Sr (ferromagnetic in r²SCAN, unlike the real metal; the moments lower that metal by about 8 meV per Sr atom), fcc Ca, double hcp La and fcc Ag.", "No lower state came from starting with parallel spins."]}, "run_times": {"relaxation_and_ground_state": ["The learned potential PET-MAD, first guess at the structure, which DFT may not use (8 atoms): 14 s on 4 vCPUs (AMD EPYC).", "r²SCAN single point, 5 runs (8 atoms): from 10 s (49 k-points, spin-polarised) to 19 s (500 k-points) on 4 vCPUs (AMD EPYC), summing to 72 s.", "r²SCAN relaxation (8 atoms, 196 k-points, 4 steps): 6 s on 16 vCPUs (AMD EPYC).", "r²SCAN single point with band energies (8 atoms, 242 k-points, bands at 150 k-points): 12 s on 16 vCPUs (AMD EPYC).", "Together these used 11 vCPU-minutes."]}}